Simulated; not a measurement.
{"formula": "NdPdP", "space_group": "P6_3/mmc", "property": "electron–phonon coupling and superconductivity", "method": {"name": "Harmonic phonons and their coupling to the electrons by linear response in r²SCAN, without spin–orbit coupling, and then the isotropic Eliashberg equations, with an assumed μ* of 0.13, the conventional value (arXiv:cond-mat/9604124), which we take at the phonons' root mean square energy", "program": "our DFT code", "known_error": "In our tests on 39 superconductors it gave 0.3 to 5.5 times the measured transition temperature, and typically 1.3 times, on 20 its λ was typically 1.5 times the value inferred from experiment, and a few metals that hardly superconduct, or don't, got transitions of up to 12 K, but no crystal in those tests has 4f moments."}, "notes": ["The mesh of phonons stands for a supercell 13 Å wide. The electrons' smearing of 0.4 eV, with which the phonons were calculated, can hide a weak charge-density wave. For the sums over the Fermi surface, the phonons and their coupling were interpolated onto a much denser mesh.", "With an eighth of the points on the mesh for the Fermi surface, λ comes out within 1%. The full mesh's density of states is within 3% of the converged one. The phonons' own mesh wasn't refined. At q = (0.5, 0, 0) and q = (0.5, 0, 0.5) in the reciprocal axes of the cell that is given, where a distortion would double the primitive cell, the phonons are merely interpolated, so an instability there could be missed.", "The 4f moments of Nd, which would break the pairs and could remove any transition, are left out.", "A transition temperature of zero means that none was found down to 0.1 K.", "The remaining notes are on the crystal's structure and ground state.", "Nd is calculated as trivalent, with its 4f electrons held in the core, so their moment and levels are left out. Its PAW file is pslibrary's, regenerated with an added f projector that was set by agreement with VASP."], "structure": {"cell": {"a": 4.213, "c": 7.886}, "sites": [["Nd", "2a", 0, 0, 0], ["Pd", "2c", "1/3", "2/3", 0.25], ["P", "2d", "1/3", "2/3", 0.75]], "relaxed_in": "r²SCAN", "starting_structure": "a measured one from the Crystallography Open Database"}, "values": {"electron_phonon_coupling_lambda": 0.26, "lambda_by_the_element_that_moves": {"Nd": 0.08, "Pd": 0.07, "P": 0.11}, "three_lowest_branches_share_of_lambda_percent": 15, "most_strongly_coupled_share_of_the_zone_that_gives_half_of_lambda_percent": 21, "superconducting_temperature_without_4f_moments_K": 0.0, "superconducting_temperature_at_other_mu_star_without_4f_moments_K": {"0.10": 0, "0.16": 0}, "superconducting_temperature_anisotropic_without_4f_moments_K": 0.0, "sommerfeld_coefficient_with_phonon_enhancement_mJ_per_K2_per_mol_of_formula_units": 2.6, "states_of_both_spins_at_fermi_level_per_eV_per_atom": 0.29, "plasma_energy_eV": 2.8, "root_mean_square_fermi_speed_1e6_m_per_s": 0.46, "coupling_weighted_logarithmic_mean_phonon_energy_meV": 15, "coupling_weighted_root_mean_square_phonon_energy_meV": 19, "lambda_times_mean_square_phonon_energy_meV2": 96, "phonon_energy_below_which_half_of_lambda_lies_meV": 16, "highest_phonon_energy_meV": 42}, "ground_state": {"method": "r²SCAN", "program": "our DFT code", "energy_above_hull_meV_per_atom": 0, "magnetic_order_without_4f_moments": "none"}, "run_times": {"this_property": ["Our DFT code, r²SCAN single point, 2 runs (6 atoms): 7 s (108 k-points) and 14 s (1,008 k-points) on 4 vCPUs (Intel Xeon).", "Our DFT code, r²SCAN relaxation (6 atoms, 405 k-points, 5 steps): 23 s on 4 vCPUs (Intel Xeon).", "Our DFT code, r²SCAN DFPT electron–phonon coupling with its ground state, Boltzmann resistivity and Eliashberg equations (6 atoms, 486 k-points, 18-point q-mesh, 9,216-point fine k- and q-mesh): 11 min on 60 vCPUs (Intel Xeon).", "Together these used 11 vCPU-hours."]}}